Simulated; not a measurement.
{"material": "Hf₅Ge₃ on ZnO(10-10)", "family": "contacts to zinc oxide and gallium oxide", "design": {"semiconductor": "ZnO", "face": "(10-10)", "contact": "Hf5Ge3"}, "name": "Hf₅Ge₃ on ZnO(10-10)", "semiconductor": "ZnO", "semiconductor_face": "(10-10)", "contact": "Hf5Ge3", "contact_structure": "Mn₅Si₃ type", "contact_space_group": "P6_3/mcm", "spin": "none, so any magnetic order is left out", "terminating_element": null, "segregated_element": null, "method": "Periodic cells of alternating semiconductor and contact, each with two interfaces and its own orientation of the contact, which takes the strain. The learned potential PET-MAD chose each cell's endings and arrangement. Our DFT code then relaxed all but the semiconductor's middle in r²SCAN (PAW, 480 eV). A barrier joins r²SCAN's Fermi level to the bulk's HSE06 band edges through the electrostatic potential in that middle, with spin–orbit coupling in the valence edge. It and the interface energy are means of the cell's two interfaces. The interface energy is against the bulk semiconductor and the strained contact, whose strain energy is the learned potential's, at the chemical potentials given, which are in the middle of any range that is left free, and against the pure element for any added atoms. That with no reservoir has each cell at the potentials that favour it least, of those that the two crystals allow. A relaxation has settled once its forces are under 0.12 eV/Å and the next step promises under 0.03 eV, or once they are under 0.35 eV/Å and two steps have gained under 0.03 eV.", "check_against_measurements": {"summary": "This method failed its comparison with measurements on such contacts. Against published electron barriers of 28 contacts on ZnO and β-Ga₂O₃, it was 0.57 eV off (root mean square), and 0.28 eV too low on average. The difference between two contacts was 0.75 eV off, which is worse than the 0.25 eV of predicting none, as it makes barriers vary with the metal far more than measured ones do. Compounds and interface energies are unchecked. That comparison came before the search was made to favour stoichiometric faces, and a rerun of most of its cases was still worse than predicting none. The calculated gaps of ZnO and β-Ga₂O₃ are only 2.50 and 4.19 eV, against a measured 3.35 (as quoted in Allen's thesis, University of Canterbury, 2008) and 4.88 (as quoted by Mock et al., Physical Review B 96, 245205, 2017), so hole barriers are probably too low. So these values are this method's, and aren't known to be a real contact's.", "properties": {}}, "notes": ["every interface is clean and at 0 K; the search lets the outer 3 to 4 Å of each crystal mix, which for a reactive metal can take up most or all of the contact, as that may be only 11 Å thick", "the search is short and can miss the lowest arrangement, and the barriers have no image lowering or band bending", "the k-mesh is shifted to leave out the zone's centre, so states at a band's very edge aren't sampled; a negative barrier means that the Fermi level lies in the band, and its size is rough", "VASP supplied the band edges' small steps from the k-mesh to the true extrema, and the spin–orbit shift", "in choosing the cells, any more or less O than a stoichiometric face has was priced at whichever end of the semiconductor's range of chemical potentials favours it least"], "caution": "Some of these results are doubtful; see the notes after them.", "electron_barrier_eV": -0.22, "hole_barrier_eV": 2.71, "hse06_band_gap_eV": 2.5, "interface_energy_J_per_m2": -1.32, "interface_energy_with_no_reservoir_J_per_m2": -0.3, "values_are": "means over the cells", "cells_without_a_result": 0, "barrier_standard_error_eV": 0.44, "barrier_standard_error_is": "from the difference between a cell's two interfaces", "chemical_potentials_against_the_elements_eV": {"Zn": -1.64, "O": -1.64, "Hf": -0.59, "Ge": -0.98}, "cells": [{"contact_face": "(11-20)", "contact_strains_percent": [-5.5, -6.0], "area_angstrom2": 67.7, "formula": "Ge17Hf29O67Zn62", "electron_barrier_eV": -0.22, "hole_barrier_eV": 2.71, "interface_energy_J_per_m2": -1.32, "rough_electron_barriers_at_the_semiconductors_upper_and_lower_faces_from_the_field_in_its_middle_eV": [-0.66, 0.23], "k_mesh": [6, 2, 1], "largest_force_eV_per_angstrom": 0.096, "relaxation_settled": true, "thickest_mixed_layer_angstrom": 1.9, "contact_atoms": 46, "contact_atoms_over_3.6_angstrom_from_the_semiconductors": 22, "structure_from_the_learned_potential": {"lattice_angstrom": [[0.0, 5.226, 0.0], [-12.955, 0.0, 0.0], [-1.528, -0.654, 35.081]], "species": ["Hf", "Hf", "Hf", "Hf", "Hf", "Hf", "Ge", "Ge", "Ge", "Hf", "O", "Ge", "Ge", "Hf", "Hf", "Hf", "O", "O", "O", "O", "Zn", "Zn", "O", "Zn", "Zn", "Zn", "O", "Zn", "O", "O", "O", "Zn", "Zn", "O", "O", "Zn", "Zn", "Zn", "Zn", "O", "O", "O", "Zn", "O", "O", "O", "Zn", "Zn", "Zn", "Zn", "O", "Zn", "O", "Zn", "O", "Zn", "O", "Zn", "O", "Zn", "O", "Zn", "O", "Zn", "O", "Zn", "O", "Zn", "O", "Zn", "O", "Zn", "O", "Zn", "O", "Zn", "O", "Zn", "O", "Zn", "O", "Zn", "O", "Zn", "O", "Zn", "O", "Zn", "O", "Zn", "O", "Zn", "O", "Zn", "O", "Zn", "O", "Zn", "O", "Zn", "O", "Zn", "O", "Zn", "O", "Zn", "O", "Zn", "O", "Zn", "O", "Zn", "O", "Zn", "Zn", "Zn", "Zn", "O", "O", "O", "O", "O", "Zn", "Zn", "Zn", "Zn", "O", "O", "O", "Zn", "O", "O", "O", "Zn", "O", "Zn", "Zn", "O", "O", "Hf", "Hf", "Hf", "O", "O", "Zn", "O", "Hf", "Zn", "Hf", "Hf", "Ge", "Ge", "Ge", "Hf", "Ge", "Ge", "Ge", "Hf", "Hf", "Hf", "Hf", "Hf", "Hf", "Ge", "Hf", "Hf", "Ge", "Ge", "Hf", "Hf", "Ge", "Ge", "Hf", "Hf", "Ge"], "cartesian_positions_angstrom": [[-12.41, 4.213, -15.203], [-3.936, 1.603, -15.214], [-3.964, 4.21, -15.203], [-12.424, 1.606, -15.17], [-6.692, 0.272, -14.461], [-9.683, 0.271, -14.397], [-1.707, 2.937, -14.381], [-10.499, 2.895, -13.688], [-5.856, 2.848, -13.699], [-1.713, 0.326, -13.19], [-8.175, 5.197, -13.061], [-11.976, 0.264, -12.778], [-4.406, 0.333, -12.8], [-8.092, 3.229, -12.234], [-12.945, 2.885, -12.042], [-3.401, 2.922, -12.06], [-1.714, 1.758, -11.672], [-8.912, 2.073, -10.865], [-7.174, 4.063, -10.736], [-11.77, 2.754, -10.415], [-11.443, 0.552, -10.379], [-4.82, 0.154, -10.338], [-4.439, 3.241, -10.356], [-8.091, 0.473, -10.109], [-1.633, 4.8, -10.087], [-9.98, 3.095, -9.548], [-9.865, 5.1, -9.476], [-6.233, 2.881, -9.45], [-6.327, 0.933, -9.321], [-3.182, 0.604, -9.302], [-0.12, 0.577, -9.267], [-2.924, 2.58, -9.154], [-0.416, 2.591, -9.149], [-9.731, 3.103, -7.594], [-6.466, 3.353, -7.564], [-6.453, 0.109, -7.488], [-9.738, 5.137, -7.466], [-3.252, 5.236, -7.404], [-12.954, 5.182, -7.4], [-3.254, 3.257, -7.372], [-12.937, 3.207, -7.367], [-8.125, 0.625, -6.601], [-8.084, 2.624, -6.617], [-11.312, 0.573, -6.537], [-1.619, 0.622, -6.509], [-4.864, 0.679, -6.515], [-4.916, 2.656, -6.518], [-11.293, 2.55, -6.52], [-1.627, 2.592, -6.446], [-4.857, 0.015, -4.648], [-4.868, 3.264, -4.665], [-1.62, 0.005, -4.633], [-1.619, 3.262, -4.63], [-11.337, -0.015, -4.64], [-11.326, 3.232, -4.685], [-8.097, 0.008, -4.684], [-8.096, 3.241, -4.738], [-6.478, 2.62, -3.74], [-6.478, 0.64, -3.74], [-3.239, 2.62, -3.74], [-3.239, 0.64, -3.74], [0.0, 2.62, -3.74], [0.0, 0.64, -3.74], [-9.716, 2.62, -3.74], [-9.716, 0.64, -3.74], [-3.239, 0.008, -1.87], [-3.239, 3.253, -1.87], [0.0, 0.008, -1.87], [0.0, 3.253, -1.87], [-9.716, 0.008, -1.87], [-9.716, 3.253, -1.87], [-6.478, 0.008, -1.87], [-6.478, 3.253, -1.87], [-4.858, 2.62, -0.935], [-4.858, 0.64, -0.935], [-1.619, 2.62, -0.935], [-1.619, 0.64, -0.935], [-11.336, 2.62, -0.935], [-11.336, 0.64, -0.935], [-8.097, 2.62, -0.935], [-8.097, 0.64, -0.935], [-1.619, 0.008, 0.935], [-1.619, 3.253, 0.935], [-11.336, 0.008, 0.935], [-11.336, 3.253, 0.935], [-8.097, 0.008, 0.935], [-8.097, 3.253, 0.935], [-4.858, 0.008, 0.935], [-4.858, 3.253, 0.935], [-3.239, 2.62, 1.87], [-3.239, 0.64, 1.87], [0.0, 2.62, 1.87], [0.0, 0.64, 1.87], [-9.716, 2.62, 1.87], [-9.716, 0.64, 1.87], [-6.478, 2.62, 1.87], [-6.478, 0.64, 1.87], [0.0, 0.008, 3.74], [0.0, 3.253, 3.74], [-9.716, 0.008, 3.74], [-9.716, 3.253, 3.74], [-6.478, 0.008, 3.74], [-6.478, 3.253, 3.74], [-3.239, 0.008, 3.74], [-3.239, 3.253, 3.74], [-1.615, 2.625, 4.624], [-1.621, 0.651, 4.686], [-11.328, 2.596, 4.619], [-11.339, 0.618, 4.708], [-8.094, 2.599, 4.658], [-8.103, 0.612, 4.715], [-4.862, 2.621, 4.615], [-4.866, 0.65, 4.672], [-8.147, 5.133, 6.536], [-4.966, 5.25, 6.501], [-11.302, 5.17, 6.537], [-1.648, 0.044, 6.526], [-4.875, 3.286, 6.507], [-11.268, 3.195, 6.521], [-1.551, 3.285, 6.539], [-8.023, 3.152, 6.604], [-3.308, 0.764, 7.351], [-3.223, 2.785, 7.336], [-12.887, 2.549, 7.332], [-6.38, 2.484, 7.43], [-9.664, 2.524, 7.448], [-12.955, 0.576, 7.485], [-6.569, 0.491, 7.539], [-9.732, 0.551, 7.563], [-3.751, 0.83, 9.17], [-3.17, 3.444, 9.306], [-5.472, 2.077, 9.332], [-9.811, 3.238, 9.302], [-0.051, 0.074, 9.326], [-12.772, 3.049, 9.325], [-9.475, 5.191, 9.452], [-7.042, 0.73, 9.47], [-1.756, 1.017, 10.022], [-11.332, 0.46, 10.339], [-1.584, 2.961, 10.392], [-11.157, 2.458, 10.503], [-4.89, 3.464, 10.652], [-6.638, 4.376, 10.739], [-4.072, 0.142, 10.932], [-8.521, 1.97, 11.054], [-0.572, 4.538, 11.305], [-2.227, 0.35, 12.017], [-5.067, 1.134, 12.315], [-7.815, 4.788, 12.394], [-11.716, 4.939, 12.451], [-3.084, 2.912, 12.671], [-12.48, 2.264, 13.06], [-7.049, 2.218, 13.14], [-9.757, 2.314, 13.53], [-5.447, 4.809, 14.14], [-1.009, 4.896, 14.293], [-9.727, 4.896, 14.468], [-1.734, 2.252, 14.942], [-4.662, 2.215, 14.889], [-11.956, 3.574, 15.56], [-7.481, 0.939, 15.573], [-7.47, 3.559, 15.542], [-11.921, 0.963, 15.602], [-9.706, 2.279, 16.473], [-4.753, 4.855, 16.76], [-1.688, 4.866, 16.845], [-0.642, 2.255, 17.415], [-5.794, 2.248, 17.363], [-9.701, 4.874, 17.552], [-3.225, 2.263, 17.87], [-7.152, 4.861, 18.097], [-12.239, 4.872, 18.138], [-11.215, 2.254, 18.756], [-8.171, 2.249, 18.718], [-3.24, 4.869, 19.017]]}, "structure_relaxed_in_r2scan": {"lattice_angstrom": [[0.0, 5.226, 0.0], [-12.955, 0.0, 0.0], [-1.535, -0.658, 35.08]], "species": ["Hf", "Hf", "Hf", "Hf", "Hf", "Hf", "Ge", "Ge", "Ge", "Hf", "O", "Ge", "Ge", "Hf", "Hf", "Hf", "O", "O", "O", "O", "Zn", "Zn", "O", "Zn", "Zn", "Zn", "O", "Zn", "O", "O", "O", "Zn", "Zn", "O", "O", "Zn", "Zn", "Zn", "Zn", "O", "O", "O", "Zn", "O", "O", "O", "Zn", "Zn", "Zn", "Zn", "O", "Zn", "O", "Zn", "O", "Zn", "O", "Zn", "O", "Zn", "O", "Zn", "O", "Zn", "O", "Zn", "O", "Zn", "O", "Zn", "O", "Zn", "O", "Zn", "O", "Zn", "O", "Zn", "O", "Zn", "O", "Zn", "O", "Zn", "O", "Zn", "O", "Zn", "O", "Zn", "O", "Zn", "O", "Zn", "O", "Zn", "O", "Zn", "O", "Zn", "O", "Zn", "O", "Zn", "O", "Zn", "O", "Zn", "O", "Zn", "O", "Zn", "O", "Zn", "Zn", "Zn", "Zn", "O", "O", "O", "O", "O", "Zn", "Zn", "Zn", "Zn", "O", "O", "O", "Zn", "O", "O", "O", "Zn", "O", "Zn", "Zn", "O", "O", "Hf", "Hf", "Hf", "O", "O", "Zn", "O", "Hf", "Zn", "Hf", "Hf", "Ge", "Ge", "Ge", "Hf", "Ge", "Ge", "Ge", "Hf", "Hf", "Hf", "Hf", "Hf", "Hf", "Ge", "Hf", "Hf", "Ge", "Ge", "Hf", "Hf", "Ge", "Ge", "Hf", "Hf", "Ge"], "cartesian_positions_angstrom": [[-12.407, 4.232, -15.202], [-3.927, 1.622, -15.208], [-3.978, 4.23, -15.202], [-12.431, 1.622, -15.165], [-6.69, 0.293, -14.444], [-9.702, 0.289, -14.318], [-1.71, 2.96, -14.402], [-10.513, 2.918, -13.691], [-5.841, 2.86, -13.708], [-1.716, 0.346, -13.193], [-8.155, 5.209, -13.055], [-11.982, 0.28, -12.771], [-4.422, 0.365, -12.798], [-8.077, 3.241, -12.248], [-12.961, 2.923, -12.014], [-3.397, 2.974, -12.042], [-1.72, 1.81, -11.713], [-8.909, 2.084, -10.877], [-7.181, 4.06, -10.726], [-11.785, 2.754, -10.389], [-11.427, 0.569, -10.398], [-4.822, 0.164, -10.366], [-4.419, 3.229, -10.326], [-8.083, 0.483, -10.145], [-1.635, 4.785, -10.136], [-9.98, 3.111, -9.569], [-9.854, 5.111, -9.473], [-6.22, 2.881, -9.457], [-6.332, 0.939, -9.317], [-3.193, 0.604, -9.314], [-0.109, 0.565, -9.281], [-2.88, 2.578, -9.143], [-0.423, 2.56, -9.13], [-9.729, 3.101, -7.6], [-6.47, 3.356, -7.561], [-6.45, 0.111, -7.506], [-9.74, 5.135, -7.483], [-3.248, 5.237, -7.439], [-12.957, 5.176, -7.427], [-3.267, 3.264, -7.342], [-12.925, 3.206, -7.34], [-8.125, 0.624, -6.602], [-8.084, 2.62, -6.631], [-11.309, 0.569, -6.536], [-1.62, 0.625, -6.508], [-4.865, 0.677, -6.514], [-4.921, 2.652, -6.522], [-11.284, 2.544, -6.526], [-1.629, 2.599, -6.457], [-4.857, 0.013, -4.66], [-4.87, 3.263, -4.654], [-1.621, 0.004, -4.648], [-1.619, 3.26, -4.621], [-11.336, -0.017, -4.652], [-11.324, 3.231, -4.674], [-8.097, 0.008, -4.698], [-8.096, 3.24, -4.738], [-6.478, 2.62, -3.74], [-6.478, 0.64, -3.74], [-3.239, 2.62, -3.74], [-3.239, 0.64, -3.74], [0.0, 2.62, -3.74], [0.0, 0.64, -3.74], [-9.716, 2.62, -3.74], [-9.716, 0.64, -3.74], [-3.239, 0.008, -1.87], [-3.239, 3.253, -1.87], [0.0, 0.008, -1.87], [0.0, 3.253, -1.87], [-9.716, 0.008, -1.87], [-9.716, 3.253, -1.87], [-6.478, 0.008, -1.87], [-6.478, 3.253, -1.87], [-4.858, 2.62, -0.935], [-4.858, 0.64, -0.935], [-1.619, 2.62, -0.935], [-1.619, 0.64, -0.935], [-11.336, 2.62, -0.935], [-11.336, 0.64, -0.935], [-8.097, 2.62, -0.935], [-8.097, 0.64, -0.935], [-1.619, 0.008, 0.935], [-1.619, 3.253, 0.935], [-11.336, 0.008, 0.935], [-11.336, 3.253, 0.935], [-8.097, 0.008, 0.935], [-8.097, 3.253, 0.935], [-4.858, 0.008, 0.935], [-4.858, 3.253, 0.935], [-3.239, 2.62, 1.87], [-3.239, 0.64, 1.87], [0.0, 2.62, 1.87], [0.0, 0.64, 1.87], [-9.716, 2.62, 1.87], [-9.716, 0.64, 1.87], [-6.478, 2.62, 1.87], [-6.478, 0.64, 1.87], [0.0, 0.008, 3.74], [0.0, 3.253, 3.74], [-9.716, 0.008, 3.74], [-9.716, 3.253, 3.74], [-6.478, 0.008, 3.74], [-6.478, 3.253, 3.74], [-3.239, 0.008, 3.74], [-3.239, 3.253, 3.74], [-1.616, 2.625, 4.639], [-1.621, 0.65, 4.682], [-11.328, 2.596, 4.634], [-11.338, 0.618, 4.701], [-8.093, 2.601, 4.674], [-8.104, 0.614, 4.71], [-4.86, 2.619, 4.626], [-4.868, 0.648, 4.666], [-8.143, 5.136, 6.541], [-4.954, 5.248, 6.506], [-11.301, 5.163, 6.538], [-1.645, 0.043, 6.533], [-4.872, 3.284, 6.509], [-11.26, 3.188, 6.535], [-1.545, 3.283, 6.549], [-8.023, 3.152, 6.617], [-3.305, 0.768, 7.358], [-3.223, 2.793, 7.356], [-12.884, 2.543, 7.357], [-6.378, 2.495, 7.458], [-9.657, 2.519, 7.481], [-12.947, 0.57, 7.481], [-6.562, 0.494, 7.535], [-9.736, 0.544, 7.566], [-3.725, 0.866, 9.182], [-3.159, 3.399, 9.335], [-5.472, 2.098, 9.336], [-9.772, 3.23, 9.352], [-0.053, 0.012, 9.312], [-12.759, 3.05, 9.337], [-9.467, 5.199, 9.462], [-7.012, 0.736, 9.468], [-1.738, 0.965, 10.012], [-11.366, 0.451, 10.33], [-1.582, 2.911, 10.443], [-11.154, 2.443, 10.53], [-4.915, 3.472, 10.694], [-6.704, 4.353, 10.701], [-4.124, 0.146, 10.91], [-8.538, 1.918, 11.047], [-0.557, 4.496, 11.35], [-2.244, 0.264, 12.013], [-5.084, 1.141, 12.32], [-7.79, 4.801, 12.415], [-11.737, 4.984, 12.458], [-3.113, 2.816, 12.657], [-12.419, 2.278, 13.07], [-7.084, 2.222, 13.122], [-9.746, 2.327, 13.528], [-5.44, 4.833, 14.132], [-1.008, 4.968, 14.308], [-9.736, 4.91, 14.501], [-1.729, 2.317, 14.902], [-4.686, 2.24, 14.893], [-11.969, 3.596, 15.544], [-7.494, 0.959, 15.566], [-7.461, 3.58, 15.523], [-11.916, 0.987, 15.631], [-9.703, 2.308, 16.485], [-4.748, 4.88, 16.756], [-1.679, 4.898, 16.855], [-0.645, 2.283, 17.401], [-5.816, 2.267, 17.359], [-9.702, 4.895, 17.526], [-3.236, 2.268, 17.852], [-7.148, 4.876, 18.086], [-12.235, 4.883, 18.155], [-11.223, 2.268, 18.751], [-8.18, 2.269, 18.722], [-3.249, 4.864, 19.019]]}}], "notes_on_the_results": {"notes": ["in cell 1 one or more of the contact's atoms have at least four O neighbours, as in their oxide, which the mixed layer's thickness can miss; the barrier is that of this reacted interface", "at electron barriers under 0.37 eV the Fermi level is inside r²SCAN's own conduction band, whose electrons may hold the barrier up", "in its cell the two crystals have mixed, so the interface isn't abrupt: the barrier there is that of the mixed layer found, and not of the contact's own crystal and face, and the interface energy includes the heat of that reaction, as far as this thin cell and short search let it go", "the search could add or remove atoms at the chemical potentials given, as if from a reservoir, and the interface energy includes what that gained; had the two crystals been their only source, with pure elements left over, the same cells would give −0.30 J/m², or less if those elements reacted in turn"]}, "run_times": ["structure search with the learned potential PET-MAD (175 atoms): 883 s on 16 vCPUs (AMD EPYC).", "r²SCAN relaxation in our DFT code (175 atoms): 300 s on 16 vCPUs (AMD EPYC).", "r²SCAN single point in our DFT code (175 atoms): 848 s on 16 vCPUs (AMD EPYC)."]}